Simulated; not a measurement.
{"formula": "NaTiP2O7", "space_group": "P2_1/c", "property": "magnetic ground state among collinear orders", "method": {"name": "r²SCAN+U (U = 1.4 eV on Ti)", "program": "dft", "known_error": "On oxides and halides with a U in our tests, it told rightly whether a magnet has a net moment or is an antiferromagnet in 158 of 184, missed measured ordered moments by 0.3 μB on average, and gave an order to 10 of 11 that really have none. Its competing phases and elements may have used any of our builds. Put on one zero, their energies agreed within 0.13 meV per atom in nine of ten, but about one magnetic run in fifty ended in another state."}, "notes": ["The moments are spins alone, and a site's is that within a sphere whose radius is about 0.4 of its atom's shortest bond.", "A U can give moments to a compound with one d electron that really has none, as it does the metal SrVO₃, and VO₂, whose ions really pair."], "caution": "Some of these results are doubtful; see the notes after them.", "structure": {"cell": {"a": 7.408, "b": 7.916, "c": 9.787, "beta": 111.8}, "sites": [["Na", "4e", 0.2158, 0.0216, 0.2108], ["Ti", "4e", 0.2392, 0.0082, 0.7508], ["P", "4e", 0.1729, 0.713, 0.9552], ["P", "4e", 0.4273, 0.2447, 0.0433], ["O", "4e", 0.036, 0.5836, 0.8552], ["O", "4e", 0.1284, 0.607, 0.3969], ["O", "4e", 0.1953, 0.704, 0.1154], ["O", "4e", 0.3172, 0.2171, 0.8796], ["O", "4e", 0.3218, 0.1356, 0.6059], ["O", "4e", 0.3742, 0.6578, 0.939], ["O", "4e", 0.4845, 0.0816, 0.132]], "relaxed_in": "r²SCAN+U (U = 1.4 eV on Ti)", "starting_structure": "a calculated one from the Materials Project"}, "values": {"magnetic_order": "ferromagnetic", "kind_of_order_is_decided_in_this_method": false, "net_moment_μB_per_formula_unit": 1.0, "magnetisation_T": 0.087, "site_moments_μB": {"Ti": 0.73}, "list_of_orders": [{"order": "spins opposed in all of the Ti–Ti pairs at 4.87 Å, all at 4.97 Å and none at 5.31 Å", "energy_meV_per_magnetic_atom": -0.1}, {"order": "parallel spins", "energy_meV_per_magnetic_atom": 0}, {"order": "spins opposed in none of the Ti–Ti pairs at 4.87 Å, all at 4.97 Å and all at 5.31 Å", "energy_meV_per_magnetic_atom": 0.1}, {"order": "spins opposed in all of the Ti–Ti pairs at 4.87 Å, none at 4.97 Å and all at 5.31 Å", "energy_meV_per_magnetic_atom": 0.2}]}, "ground_state": {"method": "r²SCAN+U", "program": "dft", "energy_above_hull_meV_per_atom": 0}, "notes_on_the_results": {"notes": ["By their coarse meshes of k-points, the list's energies can be several meV off.", "The lowest orders that were compared lie within 1 meV per magnetic atom of each other, so in this method the crystal would order only below about 10 K, if at all, unless other pairs of spins couple more strongly.", "The magnetic order is undecided, since the lowest states are too close to rank with confidence. One of them has opposed spins and no net moment, and the values are for another.", "No state is clearly lower than this one, of those found from 14 collinear starts. The list's distances and energies, per Ti, are from rougher runs with fewer k-points, on the structure relaxed from parallel spins. With the full k-points, and relaxed only where that promised a gain, the best other state lies 0.1 meV per Ti lower. That is so slight that parallel spins are shown by convention. The gap depends on the order: in r²SCAN+U and on the same k-points, another state, with opposed spins and no net moment, has a gap that is 0.12 eV wider. The list leaves out further states, from +0.2 up.", "The electrons with a U may settle in several states, and this is the lowest that a search found in this cell."]}}